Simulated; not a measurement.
{"formula": "PtP2S6", "space_group": "R3", "property": "lattice thermal conductivity", "of": {"temperature_K": 600}, "method": {"name": "the phonons' Boltzmann equation with three-phonon, four-phonon and isotope scattering, and wave-like tunnelling between branches, on forces from r²SCAN+rVV10", "program": "The DFT code, phono3py 4.13 and FourPhonon 1.3, with our own scripts for the force constants", "known_error": "In our test of r²SCAN+rVV10 near 300 K on 14 crystals of layers or chains, and none of molecules, it was typically a factor of 1.4 from the measured value, and mostly too high."}, "notes": ["The crystal is taken as perfectly ordered, and any mixing of its elements on one kind of site, as in a solid solution, would usually lower the conductivity, and greatly if their masses differ widely.", "The conductivity is a mean over directions, for the perfect lattice as it is at 0 K, whether or not that survives to this temperature.", "The force constants were fitted to the forces in 158 randomly displaced supercells, with Born charges found by perturbation theory with r²SCAN.", "Across weak bonds the value is the least sure: in three layered crystals, other random supercells moved it by 11 to 24%, and the ratio of the best direction to the worst by up to 37%.", "The strongest bonds set the cubic forces' share, which says little of a loosely held atom.", "The carriers' medians are weighted by the heat that each mode carries, and that of the free path needn't be the product of the other two. These medians follow whichever modes still carry the heat, so more scattering can raise them.", "The carriers' speed along a direction is only its part that way, and the figures that name no direction are of the mean.", "Branches are counted from the lowest at each wavevector.", "The phonons' mesh has 1,089 wavevectors, and a listed mode's share of the heat is that of all its equivalent wavevectors together. The modes nearest Γ also stand for the longer waves that the mesh misses, so their shares, and those of the lowest frequencies, depend on the mesh.", "Tunnelling between branches is in the conductivity, and is left out of the shares of the heat and of the medians.", "The grains' walls are taken to scatter every phonon. The values by axis within one grain include tunnelling.", "An element's sites are numbered in the order in which the structure lists them.", "Wavevectors q are in the reciprocal axes of the conventional cell.", "The values leave out spin–orbit coupling.", "The remaining notes are on the crystal's structure and ground state.", "The gap in r²SCAN+rVV10 is typically 20 to 30% too narrow, by our tests."], "values": {"conductivity_W_per_m_K": 5.1, "conductivity_by_axis_W_per_m_K": {"a": 7.1, "b": 7.1, "c": 1.1}, "isotopically_pure_conductivity_W_per_m_K": 5.1, "conductivity_in_100_nm_grains_W_per_m_K": 3.1, "conductivity_by_axis_within_one_100_nm_grain_W_per_m_K": {"a": 4.3, "b": 4.3, "c": 0.67}, "frequency_below_which_heat_is_carried_in_100_nm_grains_cm-1": {"50%": 55, "90%": 97}, "percent_of_heat_by_the_lowest_three_branches_in_100_nm_grains": 92, "lattice_thermal_diffusivity_mm2_per_s": 2.7, "isochoric_heat_capacity_MJ_per_m3_K": 1.91, "heat_carriers": {"median_free_path_nm": 59, "median_speed_km_per_s": 3.1, "median_lifetime_ps": 17, "percent_of_heat_capacity_that_carries_half_the_heat": 0.87}, "heat_carriers_along_the_best_direction": {"median_speed_km_per_s": 2.7, "median_lifetime_ps": 17, "percent_of_heat_capacity_that_carries_half_the_heat": 0.52}, "heat_carriers_along_the_worst_direction": {"median_speed_km_per_s": 1.8, "median_lifetime_ps": 23, "percent_of_heat_capacity_that_carries_half_the_heat": 0.12}, "frequency_below_which_heat_is_carried_cm-1": {"50%": 50, "90%": 87}, "percent_of_heat_by_frequency_cm-1": {"0 to 40": 44, "40 to 60": 23, "60 to 80": 22, "80 to 100": 5, "100 to 120": 3, "over 120": 3}, "percent_of_heat_by_branch": {"1": 20, "2": 28, "3": 47, "4": 2, "5": 1, "6": 0, "7 to 27": 2}, "modes_that_carry_the_most_heat": [{"branch": 3, "at": "q = (1/11, 0, 0)", "equivalent_wavevectors": 6, "frequency_cm-1": 33, "speed_km_per_s": 5.3, "lifetime_ps": 44, "percent_of_heat": 5.8}, {"branch": 3, "at": "q = (0, 1/11, 1/3)", "equivalent_wavevectors": 6, "frequency_cm-1": 34, "speed_km_per_s": 5.1, "lifetime_ps": 35, "percent_of_heat": 3.8}, {"branch": 3, "at": "q = (1/11, 0, 1/3)", "equivalent_wavevectors": 6, "frequency_cm-1": 34, "speed_km_per_s": 5.1, "lifetime_ps": 35, "percent_of_heat": 3.8}, {"branch": 2, "at": "q = (1/11, 0, 0)", "equivalent_wavevectors": 6, "frequency_cm-1": 20, "speed_km_per_s": 3.3, "lifetime_ps": 57, "percent_of_heat": 2.9}, {"branch": 2, "at": "q = (1/11, 0, 1/3)", "equivalent_wavevectors": 6, "frequency_cm-1": 21, "speed_km_per_s": 3.1, "lifetime_ps": 38, "percent_of_heat": 1.6}, {"branch": 3, "at": "q = (1/11, 1/11, 0)", "equivalent_wavevectors": 6, "frequency_cm-1": 55, "speed_km_per_s": 4.7, "lifetime_ps": 19, "percent_of_heat": 1.5}, {"branch": 3, "at": "q = (2/11, 0, 0)", "equivalent_wavevectors": 6, "frequency_cm-1": 63, "speed_km_per_s": 4.5, "lifetime_ps": 22, "percent_of_heat": 1.5}, {"branch": 3, "at": "q = (1/11, 1/11, 1/3)", "equivalent_wavevectors": 6, "frequency_cm-1": 54, "speed_km_per_s": 4.6, "lifetime_ps": 21, "percent_of_heat": 1.5}], "heat_capacity_weighted_anharmonic_linewidth_percent_of_frequency": 1.7, "cubic_forces_at_classical_thermal_displacements_percent_of_harmonic": 21, "four_phonon_percent_of_heat_carrying_phonons_scattering": 9, "tunnelling_percent_of_conductivity": 2}, "structure": {"cell": {"a": 5.783, "c": 19.285}, "sites": [["Pt", "3a", 0, 0, 0], ["P", "3a", 0, 0, 0.2767], ["P", "3a", 0, 0, 0.3889], ["S", "9b", 0, 0.3185, 0.0812], ["S", "9b", -0.0016, 0.6808, 0.9187]], "relaxed_in": "r²SCAN+rVV10", "starting_structure": "a guess, made by putting other elements into another crystal's structure, and relaxing or resizing it with learned potentials"}, "ground_state": {"method": "r²SCAN+rVV10", "program": "dft", "energy_above_hull_meV_per_atom": 8, "magnetic_order": "none"}, "notes_on_the_results": {"notes": ["The conductivity would be 11% higher without four-phonon scattering, and 7% lower in the relaxation-time approximation.", "Our own correction for the longest sound waves, which phono3py's mesh samples poorly, gives 10% of the conductivity.", "By the fitted force constants, the lowest optical mode at Γ is 112 cm⁻¹, with 94% of its kinetic energy on S (47% on S2 and 47% on S1); and the lowest mode of the waves that double the cell, at q = (0, 0, 3/2), is 22 cm⁻¹, moving the atoms mostly perpendicular to c, with 45% of its kinetic energy on Pt, 42% on S (21% on S1 and 20% on S2) and 14% on P. Under 40 cm⁻¹ the fit can be off by tens of cm⁻¹, and can hide a weak instability. A mode can be low because its atoms are heavy, so these shares needn't show which atom is held most loosely.", "A separate calculation of its harmonic spectrum, by frozen waves, found no imaginary mode at its own wavevectors.", "The remaining notes are on the crystal's structure and ground state.", "An estimate puts this formula's other structure higher. It rests on a stored DFT result in the DFT code's r²SCAN, shifted by a fit to the scale of the DFT code's r²SCAN+rVV10. Only the shift depends on a structure that a learned potential relaxed."]}, "run_times": {"this_property": ["Drawing of randomly displaced supercells: 2 s on 4 vCPUs (AMD EPYC).", "r²SCAN+rVV10 single point, 130 runs: from 5 s (45 atoms, 9 k-points) to 21 s (45 atoms, 3×3×3 k-mesh) on 16 vCPUs, summing to 22 min.", "r²SCAN+rVV10 single point, 32 runs (27 atoms): from 11 s to 25 s (both of those: 12 k-points) on 4 vCPUs, summing to 11 min.", "r²SCAN DFPT permittivity and Born charges with their ground state (9 atoms, 98 k-points, further k-points of its own for the field's response): 29 s on 16 vCPUs (Intel Xeon).", "phono3py and FourPhonon, phonon Boltzmann transport with three-phonon scattering and randomly sampled four-phonon processes, after a fit of force constants to given forces (9 atoms, 1,089 three-phonon q-points): 3.1 min on 16 vCPUs (AMD EPYC).", "Together these used 7.5 vCPU-hours."]}}